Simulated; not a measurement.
{"series": "Zr at charge +2 in amorphous films", "what_changes": "the film", "about": "These values are gathered from the members' own records, and the series may have further members that aren't given here. A pair of members is compared in the methods that have both. The methods disagree on it if two put it in opposite orders, each by more than any stated margin, and it's otherwise too close to tell if one is within that margin. Signs are counted likewise. A percentage is null where the mean size is within the margin. Agreement between methods doesn't show that they're right.", "quantities": [{"quantity": "the barrier to moving 10 Å from the lowest site, in eV", "methods_and_checks": ["Plane-wave PAW DFT, at Γ, as means over one to four periodic amorphous cells. The cells were quenched by a learned potential, or built by bond switching with an assumed chemistry and annealed by one, and then relaxed by DFT. r²SCAN found the structures. The other methods are single points at its lowest sites and its one or two highest tops, and may themselves prefer others. DD-PBE0 is PBE0 with 1/ε∞ of exact exchange. The guest is one added atom, and a charge is the whole cell's. The barriers missed their check, as singly charged ions' barriers in SiO₂ and As₂Se₃ were about a quarter too low, and most other films and charges are unchecked. Cells scatter by about 20%, and barriers over 2.8 eV are usually too high, as lower chains are missed."], "members": [{"member": "amorphous AlN", "note": "r²SCAN's cells give 3.56, 4.52 and 4.39. Some have doubts on their state or path.", "r²SCAN": 4.16, "r²SCAN+rVV10": 4.15, "PBEsol": 3.9, "HSE06": 4.15, "DD-PBE0": 4.14}, {"member": "amorphous GeO₂", "note": "r²SCAN's cells give 5.19 and 4.72. Some have doubts on their state or path.", "r²SCAN": 4.95, "r²SCAN+rVV10": 4.88, "PBEsol": 4.5, "HSE06": 5.27, "DD-PBE0": 5.62}, {"member": "densified amorphous SiO₂", "note": "r²SCAN's cells give 3.32 and 3.78.", "r²SCAN": 3.55, "r²SCAN+rVV10": 3.52, "PBEsol": 3.35, "HSE06": 3.58, "DD-PBE0": 3.65}], "agreement": {"margin": 0.15, "all methods": {"on_each_member's_sign": {"agree": 3, "disagree": 0}, "on_each_pair's_order": {"agree": 3, "disagree": 0}}, "r²SCAN+rVV10 against r²SCAN": {"on_each_member's_sign": {"agree": 3, "disagree": 0}, "on_each_pair's_order": {"agree": 3, "disagree": 0}, "mean_difference": -0.0367, "mean_absolute_difference_as_percent_of_the_mean_size": 0.9, "mean_absolute_difference_in_changes_between_members_as_percent_of_their_mean_size": 4.3}, "PBEsol against r²SCAN": {"on_each_member's_sign": {"agree": 3, "disagree": 0}, "on_each_pair's_order": {"agree": 3, "disagree": 0}, "mean_difference": -0.303, "mean_absolute_difference_as_percent_of_the_mean_size": 7.2, "mean_absolute_difference_in_changes_between_members_as_percent_of_their_mean_size": 17.9}, "HSE06 against r²SCAN": {"on_each_member's_sign": {"agree": 3, "disagree": 0}, "on_each_pair's_order": {"agree": 3, "disagree": 0}, "mean_difference": 0.113, "mean_absolute_difference_as_percent_of_the_mean_size": 2.8, "mean_absolute_difference_in_changes_between_members_as_percent_of_their_mean_size": 23.6}, "DD-PBE0 against r²SCAN": {"on_each_member's_sign": {"agree": 3, "disagree": 0}, "on_each_pair's_order": {"agree": 3, "disagree": 0}, "mean_difference": 0.25, "mean_absolute_difference_as_percent_of_the_mean_size": 6.2, "mean_absolute_difference_in_changes_between_members_as_percent_of_their_mean_size": 49.3}}}]}